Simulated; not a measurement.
{"formula": "La3U2O10", "space_group": "P1", "property": "magnetic ground state among collinear orders", "method": {"name": "r²SCAN+U (U = 1 eV on uranium)", "program": "dft", "known_error": "On oxides and halides of Ce and uranium we have tested it on only two measured magnets, which are too few to give its error."}, "notes": ["The moments are spins alone, and a site's is that within a sphere whose radius is about 0.4 of its atom's shortest bond.", "A label such as U1 counts that element's sites, in the structure's order.", "The values with spin–orbit coupling rest on a further run, with no atom moved and the spins started along c. All the others leave it out. A small change in an actinide's spin doesn't show that the coupling matters little.", "The moments on uranium are the spins alone, without the orbital moment, which opposes the spin and is usually as large or larger. The real moments on uranium, and their order, may be quite different, or they may vanish.", "In our tests on UO₂, CeO₂ and CeF₃, the gap in r²SCAN+U was about 1 to 3 eV too narrow (against the measured gaps in Chen and Kaltsoyannis, J. Phys. Chem. C 126, 11426, 2022; Lukens et al., Chemical Science, 2023; and Itoh et al., Journal of Luminescence, 2009).", "With spin–orbit coupling a gap in r²SCAN+U is usually too narrow, so it needn't be nearer the real one than the gap without.", "With a U, an order of the f orbitals can distort a crystal far more than it really does."], "caution": "Some of these results are doubtful; see the notes after them.", "structure": {"cell": {"a": 6.865, "b": 7.735, "c": 8.713, "alpha": 101.8, "beta": 97.37, "gamma": 106.8}, "sites": [["La", "1a", 0, 0, 0], ["La", "1a", 0.0009, 0.5015, 0.0011], ["La", "1a", 0.2024, 0.3996, 0.3967], ["La", "1a", 0.3933, 0.8004, 0.801], ["La", "1a", 0.6143, 0.2055, 0.2044], ["La", "1a", 0.8026, 0.6064, 0.6057], ["U", "1a", 0.203, 0.9062, 0.4041], ["U", "1a", 0.403, 0.3049, 0.8032], ["U", "1a", 0.6046, 0.7021, 0.204], ["U", "1a", 0.8024, 0.1016, 0.6017], ["O", "1a", 0.0498, 0.7294, 0.8472], ["O", "1a", 0.062, 0.2278, 0.8209], ["O", "1a", 0.1564, 0.6995, 0.5271], ["O", "1a", 0.1585, 0.159, 0.5475], ["O", "1a", 0.2593, 0.0967, 0.2662], ["O", "1a", 0.2758, 0.6635, 0.2477], ["O", "1a", 0.3559, 0.5473, 0.9469], ["O", "1a", 0.3631, 0.1081, 0.9394], ["O", "1a", 0.4327, 0.0382, 0.6405], ["O", "1a", 0.4434, 0.5017, 0.6641], ["O", "1a", 0.5594, 0.9687, 0.3772], ["O", "1a", 0.5614, 0.5016, 0.3407], ["O", "1a", 0.6365, 0.8987, 0.0659], ["O", "1a", 0.6416, 0.4409, 0.0431], ["O", "1a", 0.7196, 0.3464, 0.7555], ["O", "1a", 0.7425, 0.901, 0.7384], ["O", "1a", 0.8565, 0.3129, 0.4742], ["O", "1a", 0.8684, 0.8509, 0.4533], ["O", "1a", 0.9487, 0.7763, 0.1806], ["O", "1a", 0.9566, 0.273, 0.1547]], "relaxed_in": "r²SCAN+U (U = 1 eV on uranium)", "starting_structure": "a calculated one from the Alexandria database"}, "values": {"magnetic_order": "ferromagnetic", "kind_of_order_is_decided_in_this_method": false, "net_moment_μB_per_formula_unit": 1.0, "magnetisation_T": 0.055, "site_moments_μB": {"U1": 0.06, "U4": 0.87, "U2": 0.06, "U3": 0.86, "O17": -0.03, "O16": -0.03, "O13": -0.04, "O11": -0.03, "O12": -0.03}, "with_spin_orbit": {"sizes_of_spin_moments_μB": {"U": {"from": 0.05, "to": 0.78}}, "net_spin_moment_μB_per_formula_unit": 0.92}, "without_it_on_the_same_k_points": {"sizes_of_spin_moments_μB": {"U": {"from": 0.06, "to": 0.87}}, "net_spin_moment_μB_per_formula_unit": 1.0}, "list_of_orders": [{"order": "spins opposed in none of the U3–U4 pairs at 3.92 Å, all at 6.67 Å, all at 6.71 Å and none of the U4–U4 pairs at 6.87 Å", "energy_meV_per_magnetic_atom": -0.2}, {"order": "parallel spins", "energy_meV_per_magnetic_atom": 0}, {"order": "spins opposed in none of the U3–U4 pairs at 3.92 Å, all at 6.67 Å, none at 6.71 Å and none of the U4–U4 pairs at 6.87 Å", "energy_meV_per_magnetic_atom": 0.2}, {"order": "spins opposed in all of the U3–U4 pairs at 3.92 Å, none at 6.67 Å, all at 6.71 Å and none of the U4–U4 pairs at 6.87 Å", "energy_meV_per_magnetic_atom": 2.1}]}, "ground_state": {"method": "r²SCAN+U", "program": "dft", "energy_above_hull_meV_per_atom": 0}, "notes_on_the_results": {"notes": ["By their coarse meshes of k-points, the list's energies can be several meV off.", "The crystal's relaxation began in space group P-1 with 30 atoms in the primitive cell, and didn't keep that symmetry.", "The magnetic order is undecided, since the lowest states are too close to rank with confidence. One of them has opposed spins and no net moment, and the values are for another.", "This is the lowest state found from 18 collinear starts. The list's distances and energies, per magnetic atom, are from rougher runs with fewer k-points, on the structure relaxed from parallel spins. With the full k-points, and relaxed only where that promised a gain, the best other state lies within 0.1 meV per magnetic atom of it. In the rougher runs, an opposed order at +0.2 meV per magnetic atom has a gap in r²SCAN+U that is 0.06 eV wider than parallel spins'. The list leaves out further states, from +0.3 up. The atoms that count as magnetic here are half of the U.", "The electrons with a U may settle in several states, and this is the lowest that a search found in this cell. The orbitals with a U have less symmetry than the starting structure, and the atoms were free to follow."]}}